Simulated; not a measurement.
{"material": "AlN with Mg on 16.7% of the cation sites and Zr on 16.7% of the cation sites, as a (0001) film at 0% biaxial strain", "series": ["AlN with 8 Mg on cation sites and 8 X on cation sites, in a cell of 48 formula units, as a film at 0% strain: the element X changes", "AlN with n Mg on cation sites and n Zr on cation sites, in a cell of 48 formula units, as a film at 0% strain: the number n changes", "AlN with 8 X on cation sites and 8 Zr on cation sites, in a cell of 48 formula units, as a film at 0% strain: the element X changes", "AlN with 8 Mg on cation sites and 8 Zr on cation sites, in a cell of 48 formula units, as a film: the strain changes"], "method": "Plane-wave PAW DFT in our DFT code, with static nuclei, in a neutral periodic cell of 48 formula units, Al32Mg8Zr8N48. Structures were searched with the learned potential PET-MAD, which also proposed the steps, and relaxed on r²SCAN+rVV10's forces at the k-point (¼, ¼, ¼). Values in r²SCAN, PBEsol and LDA are each relaxed again in that functional, on its own lattice, and HSE06's are single points on the r²SCAN+rVV10 structures. Energies, gaps and charges are taken on four k-points that include Γ, after a search for lower electronic states, which also tries spin in the main method, and in the others if the gap is narrow. A gap is between the last filled and the first empty level there, a defect's included. The smooth cutoff is centred at 570 eV, or 510 eV in HSE06. The film is a bulk cell with no surfaces, whose plane is held at this strain from the same composition's stress-free wurtzite phase (positive is tensile). Its height is free. The cations are in one fixed quasi-random arrangement. Coordinations are Hoppe's effective ones, with their weighted bond lengths. The layered structure is the wurtzite's own cell, relaxed with each column's mean buckling held at zero, so it needn't be a minimum. Two cells' levels are lined up by the mean electrostatic potential at their N atoms. There is no vibrational, surface or interface energy.", "known_errors": ["The checks against measurements give mean differences, for r²SCAN+rVV10 unless another method is named. Our marks were set beforehand. A value's is in brackets, and changes between compositions or stresses have to be within 50% of their size, with 80% going the right way.", "The lattice constant a, against AlScN and GaScN films: 0.8% off on 13 values (mark 1%); the changes are 31% off; 9 of 9 go the right way. This met our marks.", "The ratio c/a, against AlScN, AlBN, GaScN and ZnMgO films: 0.9% off on 20 values (mark 1.5%); the changes are 33% off; 12 of 12 go the right way. This met our marks.", "The HSE06 gap, against AlScN, AlBN, AlYN and ZnMgO films: 12% off on 13 values (mark 10%); the changes are 39% off; 7 of 8 go the right way. This missed our marks.", "The dopant's share past which rock salt is lower than wurtzite, against where it first appears in films: 33% off on 4 values (mark 25%). This missed our marks. It's 49% against 35 to 40% in AlScN, 37% against 58% in ZnMgO, and 19% against 30% in AlCrN.", "Other dopants weren't checked, nor the effects of vacancies or strain.", "VASP's r²SCAN+rVV10 differs by 1% on 7 energies (of 339 meV per formula unit on average).", "In undoped crystals, on 33 energies (of 350 meV per formula unit on average), the differences from the RPA are 3% for r²SCAN+rVV10, 5% for r²SCAN, 9% for PBEsol, 6% for LDA and 4% for HSE06.", "A doped cell's stress-free phases are searched twice, the second time harder. So a lower form may remain.", "Another quasi-random arrangement of the dopants changed 36 energies between phases by 5% on average, and 27 meV per formula unit at most."], "energy_over_the_wurtzite_phase_meV_per_formula_unit": {"layered hexagonal (held flat)": {"r²SCAN+rVV10": 254.6, "r²SCAN": 262.3, "PBEsol": 218.3, "LDA": 217.7, "HSE06": 249.1, "methods_agree_on_the_sign": "yes"}}, "lowest_of_these": {"r²SCAN+rVV10": "wurtzite", "r²SCAN": "wurtzite", "PBEsol": "wurtzite", "LDA": "wurtzite", "HSE06": "wurtzite"}, "changes": {"from": "AlN with Mg on 16.7% of the cation sites and Zr on 16.7% of the cation sites, stress-free", "the layered hexagonal (held flat) phase's energy over the wurtzite phase's, in meV per formula unit": {"r²SCAN+rVV10": 153.1, "r²SCAN": 150.9, "PBEsol": 149.8, "LDA": 155.2, "HSE06": 151.5, "methods_agree_on_the_sign": "yes"}, "the wurtzite phase's gap, in eV": {"r²SCAN+rVV10": 0.0, "r²SCAN": 0.0, "PBEsol": 0.0, "LDA": -0.01, "HSE06": 0.0, "methods_agree_on_the_sign": "too close to tell"}, "the wurtzite phase's last filled and first empty levels, in eV": {"HSE06": [0.0, 0.0]}}, "phases": {"wurtzite": {"search": "PET-MAD relaxed 17 starts, of which 17 kept this phase, and r²SCAN+rVV10 refined 1.", "r²SCAN+rVV10": {"a_A": 3.243, "c_A": 5.039, "c_over_a": 1.554, "mean_u": 0.3905, "least_and_most_buckling_of_a_column_A": [0.34, 0.66], "volume_per_cation_site_A3": 22.95, "by_element": {"Al": {"coordination": 3.9, "bond_A": 1.903, "bader_charge_e": 2.49}, "Mg": {"coordination": 3.9, "bond_A": 2.063, "bader_charge_e": 1.69}, "Zr": {"coordination": 4.0, "bond_A": 2.063, "bader_charge_e": 2.29}, "N": {"coordination": 3.8, "bond_A": 1.943, "bader_charge_e": -2.33}}, "mean_stress_in_the_plane_GPa": 0.0}, "r²SCAN": {"a_A": 3.247, "c_A": 5.051}, "PBEsol": {"a_A": 3.251, "c_A": 5.034}, "LDA": {"a_A": 3.226, "c_A": 4.985}, "gap_eV": {"r²SCAN+rVV10": 2.37, "r²SCAN": 2.38, "PBEsol": 2.0, "LDA": 1.96, "HSE06": 3.16}}, "layered hexagonal (held flat)": {"r²SCAN+rVV10": {"a_A": 3.243, "c_A": 4.542, "c_over_a": 1.401, "mean_u": 0.5, "least_and_most_buckling_of_a_column_A": [0.0, 0.0], "volume_per_cation_site_A3": 20.69, "by_element": {"Al": {"coordination": 3.5, "bond_A": 1.851, "bader_charge_e": 2.52}, "Mg": {"coordination": 3.9, "bond_A": 2.001, "bader_charge_e": 1.7}, "Zr": {"coordination": 4.2, "bond_A": 2.044, "bader_charge_e": 2.28}, "N": {"coordination": 3.6, "bond_A": 1.895, "bader_charge_e": -2.34}}, "mean_stress_in_the_plane_GPa": -24.7}, "r²SCAN": {"a_A": 3.247, "c_A": 4.561}, "PBEsol": {"a_A": 3.251, "c_A": 4.523}, "LDA": {"a_A": 3.226, "c_A": 4.474}, "gap_eV": {"r²SCAN+rVV10": 0.98, "r²SCAN": 1.01, "PBEsol": 0.64, "LDA": 0.57, "HSE06": 1.66}, "last_filled_and_first_empty_levels'_shifts_from_the_wurtzite_phase_eV": {"HSE06": [0.84, -0.66]}}}, "r²SCAN+rVV10_structure_of_the_wurtzite_phase": {"cell_A": [[9.729, 0.0, 0.0], [0.0, 11.234, 0.0], [0.0, 0.0, 10.078]], "fractional_positions": {"Al": "0.9935 0.0098 0.9988; 0.1666 0.2411 0.0021; 0.0025 0.1605 0.2505; 0.9930 0.0068 0.5030; 0.1591 0.2492 0.5037; 0.9985 0.1693 0.7503; 0.1672 0.4085 0.7485; 0.9960 0.6739 0.2593; 0.1618 0.9306 0.2522; 0.9946 0.4965 0.5162; 0.9878 0.6682 0.7473; 0.1649 0.9325 0.7517; 0.3297 0.1668 0.2576; 0.5048 0.4031 0.2541; 0.5074 0.2448 0.5079; 0.3376 0.4930 0.0059; 0.5053 0.7536 0.9911; 0.5048 0.9277 0.2579; 0.5128 0.7570 0.5097; 0.4995 0.9142 0.7489; 0.8319 0.2392 0.9945; 0.6674 0.1567 0.2565; 0.6703 0.9971 0.5027; 0.8327 0.2435 0.5072; 0.6703 0.1603 0.7446; 0.8258 0.4103 0.7479; 0.6584 0.4998 0.9916; 0.8353 0.9248 0.2554; 0.6730 0.5004 0.5125; 0.8303 0.7557 0.5070; 0.6701 0.6685 0.7541; 0.8359 0.9224 0.7523", "Mg": "0.1646 0.4063 0.2483; 0.3394 0.0006 0.0018; 0.3392 0.0058 0.4924; 0.3314 0.1606 0.7382; 0.5036 0.4151 0.7445; 0.3422 0.6653 0.7583; 0.6693 0.9932 0.9962; 0.8259 0.7618 0.9948", "Zr": "0.9975 0.4946 0.9836; 0.1561 0.7636 0.9815; 0.1665 0.7607 0.5115; 0.5016 0.2467 0.9890; 0.3340 0.6710 0.2280; 0.3333 0.4909 0.4934; 0.8351 0.4079 0.2516; 0.6712 0.6703 0.2436", "N": "0.9972 0.0025 0.1913; 0.1627 0.2349 0.1896; 0.9949 0.1680 0.4401; 0.1462 0.4145 0.4512; 0.9987 0.0069 0.6896; 0.1506 0.2536 0.6889; 0.9992 0.1735 0.9409; 0.1804 0.4086 0.9439; 0.9965 0.5153 0.1907; 0.1506 0.7620 0.1993; 0.9910 0.6609 0.4515; 0.1479 0.9249 0.4382; 0.9961 0.4982 0.7095; 0.1529 0.7574 0.7182; 0.9888 0.6652 0.9323; 0.1547 0.9358 0.9392; 0.3343 0.0008 0.2162; 0.5043 0.2425 0.2023; 0.3323 0.1904 0.4446; 0.5230 0.4104 0.4431; 0.3327 0.9816 0.6922; 0.5150 0.2420 0.6918; 0.3246 0.1714 0.9442; 0.4971 0.4261 0.9487; 0.3468 0.4891 0.2018; 0.5055 0.7681 0.1846; 0.3469 0.6755 0.4409; 0.5180 0.9098 0.4417; 0.3195 0.4952 0.6901; 0.5150 0.7499 0.6926; 0.3370 0.6610 0.9785; 0.4997 0.9044 0.9335; 0.6699 0.9992 0.2046; 0.8333 0.2348 0.1876; 0.6716 0.1637 0.4449; 0.8339 0.4141 0.4571; 0.6702 0.9973 0.6908; 0.8339 0.2485 0.6932; 0.6786 0.1651 0.9314; 0.8156 0.4056 0.9441; 0.6593 0.4900 0.1859; 0.8440 0.7606 0.2047; 0.6715 0.6640 0.4496; 0.8365 0.9172 0.4465; 0.6808 0.5081 0.6955; 0.8322 0.7540 0.6944; 0.6587 0.6600 0.9476; 0.8489 0.9261 0.9340"}}, "run_times": ["one phase's search with PET-MAD, and its r²SCAN+rVV10 relaxations in our DFT code (96 atoms): 170 s on 4 vCPUs (AMD EPYC).", "one phase's search with PET-MAD, and its r²SCAN+rVV10 relaxations in our DFT code (96 atoms): 181 s on 8 vCPUs (AMD EPYC).", "one phase's r²SCAN+rVV10 relaxations in our DFT code as a clamped film, with starts and steps from PET-MAD (96 atoms): 235 s on 8 vCPUs (Intel Xeon).", "one route's r²SCAN+rVV10 relaxations and elastic bands in our DFT code, with starts and steps from PET-MAD (96 atoms): 540 s on 8 vCPUs (AMD EPYC 9755).", "r²SCAN+rVV10 single points in our DFT code, with a search for lower electronic states and Bader charges (96 atoms): 642 s on 8 vCPUs (AMD EPYC 9755).", "the phases, bands and saddle relaxed again in r²SCAN, in our DFT code, with steps from PET-MAD (96 atoms): 517 s on 8 vCPUs (Intel Xeon 6975P-C).", "r²SCAN single points in our DFT code, with a search for lower electronic states (96 atoms): 205 s on 8 vCPUs (AMD EPYC 9755).", "the phases, bands and saddle relaxed again in PBEsol, in our DFT code, with steps from PET-MAD (96 atoms): 476 s on 8 vCPUs (AMD EPYC 9755).", "PBEsol single points in our DFT code, with a search for lower electronic states (96 atoms): 202 s on 8 vCPUs (AMD EPYC 9755).", "the phases, bands and saddle relaxed again in LDA, in our DFT code, with steps from PET-MAD (96 atoms): 402 s on 8 vCPUs (AMD EPYC 9755).", "LDA single points in our DFT code, with a search for lower electronic states (96 atoms): 226 s on 8 vCPUs (AMD EPYC 9755).", "HSE06 single points in our DFT code, with a search for lower electronic states (96 atoms): 54 s on one H100."]}